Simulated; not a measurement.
{"formula": "Ca(OH)2", "space_group": "P2_1/c", "property": "refractive index and optical absorption", "method": {"name": "r²SCAN by independent particles, moved to HSE06's gap, without excitons, local fields, phonons or spin–orbit coupling", "program": "dft", "known_error": "In our tests on 54 crystals with direct gaps over 1.2 eV, it missed the refractive index measured below the gap by 3% on average, while Abbe numbers were about a quarter too high, and absorption near the edge was often only half the measured."}, "notes": ["The onsets share the error of HSE06's gap. In our tests on 19 crystals other than halides to which it gave over 6 eV, HSE06 missed the measured gap, mostly an edge of absorption, by 0.65 eV on average, and was usually too narrow.", "The remaining notes are on the crystal's structure and ground state.", "A real form can lie above another if it is made at high pressure or temperature. DFT can also misrank two forms, as r²SCAN puts rutile above anatase, and hcp Co above bcc.", "The gap in r²SCAN is typically 20 to 30% too narrow, by our tests."], "structure": {"cell": {"a": 5.416, "b": 6.056, "c": 5.969, "beta": 104.41}, "sites": [["Ca", "4e", 0.1873, 0.0701, 0.3122], ["O", "4e", 0.0928, 0.739, 0.5051], ["O", "4e", 0.4267, 0.1224, 0.7213], ["H", "4e", 0.2747, 0.723, 0.5767], ["H", "4e", 0.3677, 0.5002, 0.2976]], "relaxed_in": "r²SCAN", "starting_structure": "a calculated one from the Materials Project"}, "values": {"refractive_index_at_long_wavelengths": 1.64, "electronic_permittivity": 2.68, "refractive_index_at_589_nm": 1.65, "refractive_index_at_589_nm_by_polarisation": {"at 14° from c": 1.64, "along b": 1.65, "at 29° from a": 1.66}, "birefringence_at_long_wavelengths": 0.022, "birefringence_at_589_nm": 0.022, "abbe_number": 62, "onset_of_direct_absorption_at_1_per_μm_eV": 6.38, "onset_above_band_gap_eV": 0.08, "onset_of_direct_absorption_at_10_per_μm_eV": 7.46, "direct_absorption_at_589_nm_per_μm": 0, "efficiency_of_an_ideal_solar_cell_0.5_μm_thick_by_direct_absorption_percent": 0.0}, "measured": ["Measured on Ca(OH)2 (hexagonal): refractive index 1.574 (anisotropic crystal).", "Measured on CaO2H2 (P-3m1): refractive index 1.574 (at 589 nm, in the basal plane).", "Measured on Ca(OH)2 (P-3m1): refractive index 1.574 (at 589 nm).", "Measured on Ca(OH)2 (P-3m1): refractive index 1.573 (powder, at 589 nm, in the basal plane, grain immersion in index oils).", "Measured on Ca(OH)2 (hexagonal, P-3m1): refractive index 1.574 (at 589 nm, in the basal plane, 298 K).", "Measured on Ca(OH)2 (portlandite, P-3m1): size of the birefringence 0.029 (optically negative)."], "ground_state": {"method": "r²SCAN", "program": "dft", "energy_above_hull_meV_per_atom": 20, "magnetic_order": "none"}, "notes_on_the_results": {"notes": ["Every transition is moved up by 1.13 eV, which makes the least direct gap 6.30 eV, as in HSE06. That is also its band gap.", "The transition across r²SCAN's least direct gap, at Γ, is allowed: its Kane energy 2|p|²/m is 1.67 eV, as a mean over polarisations.", "Some polarisation reaches 1 per μm at 6.31 eV, and at 6.68 eV all of them do, a spread of 0.37 eV. The first polarisation lies at 3° from c and the last nearly perpendicular to the bc plane, 88° apart.", "Up to 13 eV, the mean ε₂, smoothed, has a peak of 3.8 at 11.4 eV.", "The remaining notes are on the crystal's structure and ground state.", "The crystal lies 20 meV per atom above another structure of this formula, a measured one (COD 1001769) in space group P-3m1."]}, "run_times": {"this_property": ["HSE06 single point with band energies (20 atoms, 30 k-points, bands at 6 k-points): 15 s on 16 vCPUs (AMD EPYC).", "r²SCAN single point with independent-particle optics, 2 runs (20 atoms, 90 k-points): 18 s (1 k-point for the optics, 53 empty bands) and 3.1 min (68 empty bands) on 4 vCPUs (AMD EPYC).", "Together these used 17 vCPU-minutes."]}}